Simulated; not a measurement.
{"formula": "Ba3Au2In", "space_group": "P4/mmm", "property": "plasma frequency and Fermi velocity", "method": {"name": "r²SCAN", "program": "The DFT code and BoltzTraP2 26.3.1", "known_error": "In our tests on 28 metals, its plasma frequencies missed the measured ones by 13% in the median and were mostly too high, most of all in the magnets Fe and FeSn, at 1.7 and 2.6 times the measured."}, "notes": ["BoltzTraP2 interpolated the bands from 243 irreducible k-points. The sums over the Fermi surface are at 300 K, without spin–orbit coupling. The plasma frequency is Drude's, unscreened. All electrons are taken to have one mean free path λ, which isn't calculated. Correlations that make electrons heavier are left out."], "structure": {"cell": {"a": 4.017, "c": 12.615}, "sites": [["Ba", "1a", 0, 0, 0], ["Ba", "2g", 0, 0, 0.3157], ["Au", "2h", 0.5, 0.5, 0.1567], ["In", "1d", 0.5, 0.5, 0.5]], "relaxed_in": "r²SCAN", "starting_structure": "a calculated one from the Alexandria database"}, "values": {"plasma_frequency_eV": 3.91, "rms_fermi_velocity_1e5_m_per_s": 5.2, "resistivity_times_mean_free_path_1e-16_ohm_m2": 18.4, "lowest_plasma_frequency_eV": 3.36, "highest_plasma_frequency_eV": 4.16, "resistivity_times_mean_free_path_along_best_axis_1e-16_ohm_m2": 15.3, "resistivity_times_mean_free_path_along_worst_axis_1e-16_ohm_m2": 31.3}, "ground_state": {"method": "r²SCAN", "program": "dft", "energy_above_hull_meV_per_atom": 40, "magnetic_order": "none"}, "notes_on_the_results": {"notes": ["The plasma frequency is 4.16 eV in the ab plane and 3.36 along c, with a root mean square of 3.91. On their own k-mesh, these sums have 0.73 states per eV and atom at the Fermi level.", "The resistivity times λ is 15.3 × 10⁻¹⁶ Ω m² in the ab plane and 31.3 along c, with a harmonic mean of 18.4."]}, "run_times": {"this_property": ["r²SCAN single point with band energies, 2 runs (6 atoms, 256 k-points): 20 s (bands at 50 k-points) and 23 s (bands at 112 k-points) on 4 vCPUs (AMD EPYC).", "r²SCAN single point with band energies, 3 runs (6 atoms, 256 k-points): from 8 s (bands at 243 k-points) to 14 s (bands at 320 k-points) on 16 vCPUs (AMD EPYC), summing to 33 s.", "BoltzTraP2, band interpolation and Boltzmann transport, 3 runs (6 atoms): from 6 s (6 bands, 50 irreducible k-points) to 8 s (7 bands, 112 irreducible k-points) on 4 vCPUs (AMD EPYC), summing to 20 s.", "Together these used 13 vCPU-minutes."]}}